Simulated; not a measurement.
{"series": "Al(iPr-amd)Cl2* → AlCl2* + iPr-amd* (iPr-amd is N,N'-diisopropylacetamidinate, C8H17N2), on the clean faces of conductors", "what_changes": "the face", "about": "These values are gathered from the members' own records, and the series may have further members that aren't given here. A pair of members is compared in the methods that have both. The methods disagree on it if two put it in opposite orders, each by more than any stated margin, and it's otherwise too close to tell if one is within that margin. Signs are counted likewise. A percentage is null where the mean size is within the margin. Agreement between methods doesn't show that they're right.", "quantities": [{"quantity": "the reaction's energy, in eV", "methods_and_checks": ["Plane-wave PAW DFT. rev-vdW-DF2 made the structures and vibrations, from starts that learned potentials proposed, and r²SCAN+rVV10, optB88-vdW and RPBE are single points on those structures. optB88-vdW is close kin to rev-vdW-DF2, so their agreement shows little, and RPBE has no dispersion, so it binds large fragments too weakly. A star marks what is adsorbed. Each fragment is alone in its cell on a clean face, where a film that grows is crowded and rough. Energies are electronic, with no zero-point energy unless they say so. Against 9 binding energies of H, O and small molecules on Ru, Rh and Ir, derived from measurements, the mean absolute error was 0.33 eV (29% of the mean size) in rev-vdW-DF2, 0.49 (43%) in r²SCAN+rVV10, 0.33 (29%) in optB88-vdW and 0.29 (25%) in RPBE. In rev-vdW-DF2, all of them were too strong. RPBE's error is mostly that of NH₃ and two alkanes, which it binds too weakly or not at all. In rev-vdW-DF2, 7 differences between them of over 0.2 eV (0.61 on average) were 25% off, and 100% had the right sign. So rev-vdW-DF2 missed our pass mark (0.2 eV and 25%, with differences under 50% off and 85% right in sign). Trends between faces are barely tested. No measured case had a halogen, a precursor or a large ligand, or was on Mo or a compound. In all 26 whole reactions that were checked against tabulated enthalpies (of metal halides, carbonyls and RuO₄), all four methods put the way from the gaseous precursor to the film too far uphill, by a mean 1.6 to 1.9 eV a molecule (47% to 57% of the mean size). Their spread doesn't show this error, and how it's shared among the steps is unknown."], "members": [{"member": "CoAl(110)", "note": "Al(iPr-amd)Cl2* had the program's warning on its electronic state: unconfirmed nonmagnetic state.", "rev-vdW-DF2": -0.1, "r²SCAN+rVV10": -0.11, "optB88-vdW": -0.02, "RPBE": -0.14}, {"member": "NiAl(100)", "rev-vdW-DF2": -0.14, "r²SCAN+rVV10": -0.04, "optB88-vdW": -0.12, "RPBE": -0.9}, {"member": "NiAl(110)", "rev-vdW-DF2": 0.17, "r²SCAN+rVV10": 0.09, "optB88-vdW": 0.24, "RPBE": 0.15}, {"member": "Ni₂Al₃(10-11)", "rev-vdW-DF2": -0.47, "r²SCAN+rVV10": -0.33, "optB88-vdW": -0.43, "RPBE": -1.21}, {"member": "η₂-CuAl(001)", "rev-vdW-DF2": -0.1, "r²SCAN+rVV10": -0.04, "optB88-vdW": -0.11, "RPBE": -0.19}, {"member": "θ-CuAl₂(001)", "rev-vdW-DF2": -0.09, "r²SCAN+rVV10": 0.15, "optB88-vdW": -0.21, "RPBE": -0.97}, {"member": "θ-CuAl₂(101)", "rev-vdW-DF2": 0.22, "r²SCAN+rVV10": 0.3, "optB88-vdW": 0.27, "RPBE": 0.12}], "agreement": {"margin": 0.05, "all methods but RPBE": {"on_each_member's_sign": {"agree": 3, "disagree": 1, "too_close_to_tell": 3}, "on_each_pair's_order": {"agree": 13, "disagree": 6, "too_close_to_tell": 2}}, "all methods": {"on_each_member's_sign": {"agree": 3, "disagree": 1, "too_close_to_tell": 3}, "on_each_pair's_order": {"agree": 13, "disagree": 6, "too_close_to_tell": 2}}, "r²SCAN+rVV10 against rev-vdW-DF2": {"on_each_member's_sign": {"agree": 4, "disagree": 1, "too_close_to_tell": 2}, "on_each_pair's_order": {"agree": 13, "disagree": 1, "too_close_to_tell": 7}, "mean_difference": 0.0757, "mean_absolute_difference_as_percent_of_the_mean_size": 55.0, "mean_absolute_difference_in_changes_between_members_as_percent_of_their_mean_size": 48.1}, "optB88-vdW against rev-vdW-DF2": {"on_each_member's_sign": {"agree": 6, "disagree": 0, "too_close_to_tell": 1}, "on_each_pair's_order": {"agree": 14, "disagree": 0, "too_close_to_tell": 7}, "mean_difference": 0.0186, "mean_absolute_difference_as_percent_of_the_mean_size": 30.2, "mean_absolute_difference_in_changes_between_members_as_percent_of_their_mean_size": 29.3}, "RPBE against rev-vdW-DF2": {"on_each_member's_sign": {"agree": 7, "disagree": 0}, "on_each_pair's_order": {"agree": 14, "disagree": 0, "too_close_to_tell": 7}, "mean_difference": -0.376, "mean_absolute_difference_as_percent_of_the_mean_size": 203.9, "mean_absolute_difference_in_changes_between_members_as_percent_of_their_mean_size": 173.0}}}, {"quantity": "the barrier, as the rise from the reactants to the highest of them, the top and the products, in eV", "methods_and_checks": ["Plane-wave PAW DFT. rev-vdW-DF2 made the structures and vibrations, from starts that learned potentials proposed, and r²SCAN+rVV10, optB88-vdW and RPBE are single points on those structures. optB88-vdW is close kin to rev-vdW-DF2, so their agreement shows little, and RPBE has no dispersion, so it binds large fragments too weakly. A star marks what is adsorbed. Each fragment is alone in its cell on a clean face, where a film that grows is crowded and rough. Energies are electronic, with no zero-point energy unless they say so. Against 15 barriers of small molecules on Ru, Rh, Ir and NiAl, derived from measurements (three are those of functionals that match molecular beams, one of them RPBE), the mean absolute error was 0.41 eV (46% of the mean size) in rev-vdW-DF2, 0.50 (55%) in r²SCAN+rVV10, 0.35 (39%) in optB88-vdW and 0.16 (18%) in RPBE. On average rev-vdW-DF2 put the 7 from the gas 0.56 eV (77%) too low, the 5 splittings on the surface 0.29 eV (31%) too low and the 3 recombinations 0.28 eV (22%) too high. In rev-vdW-DF2, 29 differences between them of over 0.2 eV (0.87 on average) were 58% off, and 86% had the right sign. So rev-vdW-DF2 missed our pass mark (0.2 eV and 25%, with differences under 50% off and 85% right in sign). RPBE met it. Trends between faces are barely tested. No measured case had a halogen, a precursor or a large ligand, or was on Mo or a silicide. In all 26 whole reactions that were checked against tabulated enthalpies (of metal halides, carbonyls and RuO₄), all four methods put the way from the gaseous precursor to the film too far uphill, by a mean 1.6 to 1.9 eV a molecule (47% to 57% of the mean size). Their spread doesn't show this error, and how it's shared among the steps is unknown."], "members": [{"member": "CoAl(110)", "note": "Al(iPr-amd)Cl2* had the program's warning on its electronic state: unconfirmed nonmagnetic state.", "rev-vdW-DF2": 0.1, "r²SCAN+rVV10": 0.19, "optB88-vdW": 0.07, "RPBE": 0.03}, {"member": "NiAl(100)", "rev-vdW-DF2": 0.53, "r²SCAN+rVV10": 0.67, "optB88-vdW": 0.52, "RPBE": 0.15}, {"member": "NiAl(110)", "rev-vdW-DF2": 0.46, "r²SCAN+rVV10": 0.47, "optB88-vdW": 0.47, "RPBE": 0.63}, {"member": "Ni₂Al₃(10-11)", "rev-vdW-DF2": 0.65, "r²SCAN+rVV10": 0.78, "optB88-vdW": 0.71, "RPBE": 0.43}, {"member": "η₂-CuAl(001)", "rev-vdW-DF2": 0.23, "r²SCAN+rVV10": 0.3, "optB88-vdW": 0.19, "RPBE": 0.3}, {"member": "θ-CuAl₂(001)", "rev-vdW-DF2": 0.94, "r²SCAN+rVV10": 1.27, "optB88-vdW": 0.85, "RPBE": 0.45}, {"member": "θ-CuAl₂(101)", "rev-vdW-DF2": 1.06, "r²SCAN+rVV10": 1.06, "optB88-vdW": 1.04, "RPBE": 1.17}], "agreement": {"margin": 0.05, "all methods but RPBE": {"on_each_member's_sign": {"agree": 7, "disagree": 0}, "on_each_pair's_order": {"agree": 19, "disagree": 1, "too_close_to_tell": 1}}, "all methods": {"on_each_member's_sign": {"agree": 6, "disagree": 0, "too_close_to_tell": 1}, "on_each_pair's_order": {"agree": 15, "disagree": 5, "too_close_to_tell": 1}}, "r²SCAN+rVV10 against rev-vdW-DF2": {"on_each_member's_sign": {"agree": 7, "disagree": 0}, "on_each_pair's_order": {"agree": 20, "disagree": 1}, "mean_difference": 0.11, "mean_absolute_difference_as_percent_of_the_mean_size": 19.4, "mean_absolute_difference_in_changes_between_members_as_percent_of_their_mean_size": 29.2}, "optB88-vdW against rev-vdW-DF2": {"on_each_member's_sign": {"agree": 7, "disagree": 0}, "on_each_pair's_order": {"agree": 20, "disagree": 0, "too_close_to_tell": 1}, "mean_difference": -0.0171, "mean_absolute_difference_as_percent_of_the_mean_size": 6.5, "mean_absolute_difference_in_changes_between_members_as_percent_of_their_mean_size": 12.7}, "RPBE against rev-vdW-DF2": {"on_each_member's_sign": {"agree": 6, "disagree": 0, "too_close_to_tell": 1}, "on_each_pair's_order": {"agree": 16, "disagree": 4, "too_close_to_tell": 1}, "mean_difference": -0.116, "mean_absolute_difference_as_percent_of_the_mean_size": 38.0, "mean_absolute_difference_in_changes_between_members_as_percent_of_their_mean_size": 72.4}}}]}